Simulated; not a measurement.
{"formula": "Ta4AlC3", "space_group": "P6_3/mmc", "property": "relaxed structure and ground state", "method": {"name": "LAK", "program": "VASP 6.6.1", "in_general": "The crystal is relaxed with density functional theory in VASP, a plane-wave PAW code, using LAK, a meta-GGA functional, with spin. DFT starts from a learned potential's guess (PET-MAD or PET-OMat) where that lies near the starting structure, and from the starting structure too where the guess goes far. A few collinear magnetic orders are tried wherever a moment survives, and the relaxation keeps the starting symmetry unless such an order lowers it. All this is at 0 K, for perfectly ordered crystals, without zero-point energy, spin–orbit coupling, a Hubbard U or long-range dispersion forces. VASP gives the energies, forces and stresses, and our own optimiser moves the atoms and the cell, with the stress corrected for the finite cutoff.", "caveats": ["Two forms have this group. This is α, of the Ti₄AlN₃ type, and β is calculated apart."]}, "structure": {"cell": {"a": 3.141, "c": 24.324}, "sites": [["Ta", "4e", 0, 0, 0.1574], ["Ta", "4f", "1/3", "2/3", 0.0551], ["Al", "2c", "1/3", "2/3", 0.25], ["C", "2a", 0, 0, 0], ["C", "4f", "1/3", "2/3", 0.6076]], "relaxed_in": "LAK", "starting_structure": "a measured one from the Crystallography Open Database", "before_relaxation": {"space_group": "P6_3/mmc", "cell": {"a": 3.112, "c": 24.111}, "sites": [["Ta", "4e", 0, 0, 0.158], ["Ta", "4f", "1/3", "2/3", 0.0548], ["Al", "2c", "1/3", "2/3", 0.25], ["C", "2a", 0, 0, 0], ["C", "4f", "1/3", "2/3", 0.6079]]}}, "values": {"volume_Å3_per_atom": 12.99, "density_g_per_cm3": 12.58, "formation_energy_eV_per_atom": -0.595, "band_gap_eV": 0.0, "magnetic_order": "none"}, "measured": ["Measured at an unlisted temperature: a = 3.112 Å and c = 24.111 Å (Etzkorn et al., Inorganic Chemistry, 2007; COD 4307746). The relaxed volume is 2.8% larger. In the measured cell, the relaxed fractional coordinates put every atom within 0.02 Å of its measured place."], "notes_on_the_results": {"notes": ["Relaxed Ta₄AlC₃: space group P6_3/mmc, 16 atoms in the primitive cell, 12.99 Å³ per atom, 12.58 g/cm³", "Neighbours: Ta1 has 3 C at 2.18 Å, 3 Al at 2.89 Å and 9 Ta (3 at 3.08 and 6 at 3.14 Å). Ta2 has 6 C (3 at 2.22 and 3 at 2.26 Å) and 12 Ta (3 at 3.08, 6 at 3.14 and 3 at 3.24 Å) [TaC₆ octahedron]. Al has 6 Ta at 2.89 Å and 6 Al at 3.14 Å [anticuboctahedron]. C1 has 6 Ta at 2.26 Å. C2 has 6 Ta (3 at 2.18 and 3 at 2.22 Å).", "Formation energy: −0.595 eV per atom, from bcc Ta (space group Im-3m), fcc Al (space group Fm-3m) and graphite (space group P6_3/mmc).", "Magnetism: no moments. No lower state came from starting with parallel spins.", "Band gap (LAK): none, so it is a metal. The density of states at the Fermi level, averaged over about 0.1 eV, is 0.37 per eV per atom."]}, "run_times": {"this_calculation": ["VASP, LAK single point, 4 runs (16 atoms): from 6.5 min (200 k-points, light settings) to 16 min (338 k-points) on 4 vCPUs (Intel Xeon), summing to 45 min.", "The learned potential PET-OMat, finite-difference Hessian to precondition DFT's relaxation, 2 runs (16 atoms): 10 to 14 s each on 4 vCPUs (Intel Xeon).", "VASP, LAK relaxation, 2 runs (16 atoms, 4 steps): 14 min (200 k-points) and 16 min (338 k-points) on 16 vCPUs (AMD EPYC).", "VASP, LAK single point with band energies (16 atoms, 294 k-points, bands at 90 k-points): 9.8 min on 16 vCPUs (Intel Xeon).", "Together these used 14 vCPU-hours."]}}